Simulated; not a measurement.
{"formula": "C16H16NO2Ru", "space_group": "P-1", "property": "Bader charges", "method": {"name": "r²SCAN+rVV10, with Bader's analysis of the density", "program": "our DFT code", "known_error": "In our tests on over 100 crystals, our DFT code's and VASP's mean charges of an element differed by 0.01 e in the median, and by about 0.3 e at most, in perchlorates, where our DFT code's match a calculation with all the electrons."}, "notes": ["Sites are numbered by element in the order of the structure's list, and are given only where an element's atoms differ by 0.05 e or more.", "A Bader charge is not an oxidation state: in a salt it's usually smaller, and in an alloy it also counts how the atoms share the space.", "Our own script averages the atoms' charges, and gives any maximum of the density on a bond between two like atoms of a non-metal or metalloid to those atoms.", "The remaining notes are on the crystal's structure and ground state.", "In a crystal of molecules, the gap in r²SCAN+rVV10 was typically 35 to 45% narrower than by G₀W₀ in our tests."], "structure": {"cell": {"a": 7.604, "b": 8.421, "c": 11.966, "alpha": 104.91, "beta": 101.6, "gamma": 108.55}, "sites": [["N", "2i", 0.2121, 0.2925, 0.3702], ["H", "2i", 0.0032, 0.6166, 0.7259], ["H", "2i", 0.0529, 0.5842, 0.4464], ["H", "2i", 0.0621, 0.7978, 0.5199], ["H", "2i", 0.1421, 0.7579, 0.3896], ["H", "2i", 0.0699, 0.1223, 0.7114], ["H", "2i", 0.1251, 0.1904, 0.183], ["H", "2i", 0.1641, 0.0799, 0.5886], ["H", "2i", 0.2083, 0.8709, 0.9447], ["H", "2i", 0.3124, 0.539, 0.5742], ["H", "2i", 0.3273, 0.0108, 0.1706], ["H", "2i", 0.3261, 0.2092, 0.7364], ["H", "2i", 0.4713, 0.4666, 0.6571], ["H", "2i", 0.4934, 0.497, 0.8836], ["H", "2i", 0.4639, 0.9811, 0.6353], ["H", "2i", 0.4677, 0.7891, 0.4385], ["H", "2i", 0.513, 0.7979, 0.0423], ["Ru", "2i", 0.1268, 0.4892, 0.935], ["C", "2i", 0.0339, 0.7009, 0.4313], ["C", "2i", 0.1171, 0.2733, 0.9479], ["C", "2i", 0.1328, 0.6231, 0.7878], ["C", "2i", 0.1669, 0.5914, 0.1161], ["C", "2i", 0.171, 0.3464, 0.6502], ["C", "2i", 0.1843, 0.18, 0.674], ["C", "2i", 0.2159, 0.1905, 0.2656], ["C", "2i", 0.2216, 0.4979, 0.767], ["C", "2i", 0.2413, 0.7579, 0.904], ["C", "2i", 0.3282, 0.422, 0.5908], ["C", "2i", 0.3236, 0.2977, 0.4744], ["C", "2i", 0.3288, 0.0894, 0.2583], ["C", "2i", 0.3903, 0.5597, 0.8723], ["C", "2i", 0.4034, 0.7207, 0.9549], ["C", "2i", 0.4404, 0.1988, 0.4753], ["C", "2i", 0.4436, 0.0938, 0.366], ["O", "2i", 0.1198, 0.141, 0.9584], ["O", "2i", 0.3, 0.6625, 0.2068]], "relaxed_in": "r²SCAN+rVV10", "starting_structure": "a measured one from the Crystallography Open Database"}, "values": {"mean_charges_e": {"N": -1.3, "H": 0.05, "Ru": 0.79, "C": 0.13, "O": -1.22}, "charges_of_unlike_sites_e": {"H1": 0.16, "H2": 0.02, "H3": 0.02, "H4": 0.02, "H5": 0.02, "H6": 0.06, "H7": 0.01, "H8": 0.1, "H9": 0.03, "H10": 0.05, "H11": 0.01, "H12": 0.03, "H13": 0.11, "H14": 0.07, "H15": 0.07, "H16": 0.09, "C1": -0.03, "C2": 0.94, "C3": -0.14, "C4": 0.8, "C5": 0.11, "C6": -0.03, "C7": 0.55, "C8": -0.11, "C9": -0.17, "C10": 0.01, "C11": 0.56, "C12": -0.03, "C13": -0.16, "C14": -0.12, "C15": -0.04, "C16": -0.04}, "mean_basin_volumes_Å3": {"N": 16.0, "H": 6.4, "Ru": 14.6, "C": 9.8, "O": 18.8}}, "ground_state": {"method": "r²SCAN+rVV10", "program": "our DFT code", "energy_above_hull_meV_per_atom": 169, "magnetic_order": "none"}, "notes_on_the_results": {"notes": ["The basins leave out 2% of the cell, where the density is under 0.001 electrons per bohr³.", "The remaining notes are on the crystal's structure and ground state.", "Its volume ends 7% smaller than in the measured structure from which it began. The calculation leaves out thermal and zero-point expansion."]}, "run_times": {"this_property": ["Our DFT code, r²SCAN+rVV10 single point with Bader charges (72 atoms, 60 k-points): 61 s on 16 vCPUs (Intel Xeon)."]}}